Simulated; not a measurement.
{"formula": "Ni2Te3O8", "space_group": "C2/c", "property": "orbital make-up of the electronic states", "method": {"name": "r²SCAN+U (U = 2.4 eV on Ni), with Löwdin's projections of the states", "program": "our DFT code", "known_error": "In our tests on eleven compounds of Cr to Ni, VASP's U, which acts on other orbitals than our DFT code's, gave the d states 1 to 9 points more of the valence edge, in one made the lowest empty state another band's, and moved the d states' centre up by up to 0.4 eV and the anion's p down by up to 0.6 in the five where those were compared, while another choice of orbitals often changes a share by 10 to 60% of itself."}, "notes": ["Our DFT code projects the states on free atoms' orbitals, made orthogonal by Löwdin's method, and our own script averages over energy, so counts and shares are approximate.", "A shell's centre is the mean energy of the middle 80% of its filled states, over all its element's atoms, and its marks are the means around their 10% and 90% points. Its count includes its share of the bonds, so a formally empty shell has one too.", "What a shell has below the lowest energy that is counted, as in the 2s bands of N, O and F, is left out, so its count can be short.", "Energies are from the valence-band top, and states are counted down to −12 eV, or −17 for Te 5s. A shell may have gaps between its marks, so its centre is a mean and needn't be a level. Weight in a distant band can pull a mark far out, and the centre too.", "The U lowers the filled states of the shell that it acts on and raises the empty ones, so these figures depend on its size.", "The shares of the highest filled and the lowest empty state are means over any states that are degenerate with them. Those within 0.3 eV can differ, since a flatter band nearby can outweigh that state.", "The rest of the states lies in shells that aren't named, such as most elements' outer s, or in no orbital, as between the atoms. Most metals' empty p shells aren't projected on, so their neighbours' counts and shares take in part of that weight.", "These states are calculated without spin–orbit coupling, which would split Te 5p.", "The remaining notes are on the crystal's structure and ground state.", "In our tests on oxides of divalent Mn or Ni, the gap in r²SCAN with a U was mostly too narrow, by up to 1.8 eV.", "r²SCAN+U can choose the wrong magnetic order, or give one to a crystal that really has none."], "structure": {"cell": {"a": 12.466, "b": 5.219, "c": 11.499, "beta": 98.56}, "sites": [["Ni", "8f", 0.2351, 0.1796, 0.3559], ["Te", "4e", 0, 0.8221, 0.25], ["Te", "8f", 0.1353, 0.1835, 0.0572], ["O", "8f", 0.0815, 0.0515, 0.3539], ["O", "8f", 0.113, 0.1468, 0.6322], ["O", "8f", 0.2014, 0.3447, 0.1966], ["O", "8f", 0.2343, 0.4911, 0.974]], "relaxed_in": "r²SCAN+U (U = 2.4 eV on Ni)", "starting_structure": "a calculated one from the Materials Project"}, "values": {"filled_shells": {"Ni 3d": {"electrons_per_atom": 8.2, "centre_eV": -2.56, "lower_mark_eV": -5.1, "upper_mark_eV": -0.8}, "Te 5s": {"electrons_per_atom": 1.4, "centre_eV": -8.51, "lower_mark_eV": -10.9, "upper_mark_eV": -1.2}, "Te 5p": {"electrons_per_atom": 1.9, "centre_eV": -4.42, "lower_mark_eV": -6.7, "upper_mark_eV": -1.1}, "O 2p": {"electrons_per_atom": 5.1, "centre_eV": -3.13, "lower_mark_eV": -6.5, "upper_mark_eV": -0.7}}, "shares_within_0.3_eV_of_the_valence_band_top_percent": {"O 2p": 62, "Ni 3d": 21, "Te 5p": 8, "Te 5s": 6, "the rest": 3}, "shares_within_0.3_eV_of_the_conduction_band_bottom_percent": {"Te 5p": 36, "Ni 3d": 35, "O 2p": 14, "Te 5s": 1, "the rest": 13}, "shares_of_the_highest_filled_state_percent": {"O 2p": 62, "Ni 3d": 23, "Te 5p": 7, "Te 5s": 6, "the rest": 2}, "shares_of_the_lowest_empty_state_percent": {"Te 5p": 55, "O 2p": 20, "Ni 3d": 6, "the rest": 18}}, "ground_state": {"method": "r²SCAN+U", "program": "our DFT code", "energy_above_hull_meV_per_atom": 0, "magnetic_order": "antiferromagnetic"}, "run_times": {"this_property": ["Our DFT code, r²SCAN+U single point with density of states (52 atoms, 45 k-points, 275-point k-mesh for the density of states, spin-polarised): 4.5 min on 16 vCPUs (AMD EPYC)."]}}